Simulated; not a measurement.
{"title": "Ga(CH₃)₃(g) → Ga(CH₃)₂* + CH₃*, at the two atoms of one dimer (bare In and bare P) on InP(001)-2×4 with mixed dimers", "sort": "dissociative adsorption", "process": "epitaxy on InP from the vapour, or its doping, pretreatment or contamination", "equation": "Ga(CH₃)₃(g) → Ga(CH₃)₂* + CH₃*", "surface": "InP(001)-2×4 with mixed dimers: one In–P dimer on a whole layer of paired In atoms. It is clean. The site is the two atoms of one dimer (In and P), which are bare. In the equation, * marks a group on the surface.", "molecules": ["trimethylgallium"], "series": [{"series": "dissociative adsorption, as the reaction changes (crystal: InP; face: (001)-2×4 with mixed dimers; cover of the other sites: none; at the two atoms of one dimer (bare In and bare P))", "what_changes": "the reaction", "here": "Ga(CH₃)₃(g) → Ga(CH₃)₂* + CH₃*"}, {"series": "dissociative adsorption, as the crystal changes (reaction: Ga(CH₃)₃(g) → Ga(CH₃)₂* + CH₃*; face: (001)-2×4 with mixed dimers; cover of the other sites: none; site: the two atoms of one dimer)", "what_changes": "the crystal", "here": "InP, at the two atoms of one dimer (bare In and bare P)"}, {"series": "dissociative adsorption, as the face changes (reaction: Ga(CH₃)₃(g) → Ga(CH₃)₂* + CH₃*; crystal: InP; cover of the other sites: none)", "what_changes": "the face", "here": "(001)-2×4 with mixed dimers, at the two atoms of one dimer (bare In and bare P)"}], "method": {"slab": "The slab has 7 atomic layers, and was built at the bulk's r²SCAN+rVV10 lattice constants. Its lowest two layers are held, as is the underside's ending of H on three dangling bonds in four. The top's reconstruction and cover were chosen, and weren't tested against others. For this record DFT relaxed all but the 56 held atoms of the slab's 124 (In₅₀P₅₀H₂₄), in a periodic cell of 16.65 by 16.65 Å at 90° (2.77 nm²) that is 27.5 Å high.", "dft": "Plane-wave PAW DFT in our DFT code, with a cutoff of 510 eV (around which the plane waves fade out), the single k-point (0.25, 0.25), Gaussian smearing of 0.02 eV and a dipole correction. Each gas is one molecule in a box, at the same cutoff. Structures were converged on r²SCAN+rVV10's own forces, to 0.03 eV/Å unless a doubt says otherwise, by our optimiser, in which a learned potential only chooses the next point. Each energy is then a single point with a search for lower electronic states, magnetic ones included. The values in HSE06-D3(BJ), rev-vdW-DF2, RPBE and ωB97M-V are such single points on r²SCAN+rVV10's structures, and not those methods' own minima or saddles. RPBE has no dispersion term, so can put a state that dispersion binds, as it does a large adsorbed molecule, far too high.", "search": "Paths were searched with the potential PET-MAD (PET-MAD-S 1.6, learned from r²SCAN without spin), with D3(BJ) added. From 2 choices of reacting atoms it relaxed 100 poses with the bonds half made, tried to climb from 16 of them to saddles, and drove the bonds from 10 other starts, and found 13 paths, repeats included. The choices were of these sorts: Ga(CH₃)₂ goes to the In atom and CH₃ to the P atom; Ga(CH₃)₂ goes to the P atom and CH₃ to the In atom. One of the lowest paths was then tried in DFT. A lower path, or another reaction altogether, may exist. Any barrier between the gas and the path's start wasn't searched for in DFT.", "zero_point_terms": "They are harmonic, from the vibrations of 19 atoms at and around the reacting bonds, with all the others held. Each is for r²SCAN+rVV10's own states, and needn't suit a method whose value is between others."}, "known_errors": ["This sort of step missed our check against measurements. Against 3 measured activation energies of hydrides' and HCl's sticking on Si(001) and Ge(001), with zero-point terms added and the lowest of our mechanisms for each, r²SCAN+rVV10 was off by 0.33 eV on average (98% of their mean size), and too low in each. On the same structures the error was 0.26 eV (77%) in HSE06-D3(BJ), 0.21 eV (62%) in rev-vdW-DF2, 0.19 eV (57%) in RPBE. An apparent activation energy of sticking is only a rough measure of the saddle's energy from the gas.", "In 94 random steps of this kind, a second search with two to four times the tries found a path more than 0.1 eV lower, or one with no barrier, in 6, where barriers averaged 1.0 eV. Six slower ones hadn't ended, and neither search can find a mechanism that wasn't among its routes.", "On our structures, mostly of non-metals, VASP's single points repeated 133 of r²SCAN+rVV10's barriers to 0.008 eV on average (1% of their mean size), and 159 reaction energies to 0.012 eV (1%). A finer k-mesh moved such values by under 0.01 eV on average (under 1%), and by 0.17 eV at most.", "Energies are electronic ones, extrapolated to no smearing, with no zero-point, thermal or entropy terms and no spin–orbit coupling. They hold for this slab and coverage, and the slab's size wasn't varied for this case."], "reacting_bonds": {"site_and_mechanism": "Ga(CH₃)₂ goes to the P atom and CH₃ to the In atom", "bonds_to_form": ["Ga125–P3", "C126–In2"], "bonds_to_break": ["Ga125–C126"]}, "outcome": "No barrier was found along this path. DFT followed it downhill to the reacted state. It starts 0.31 eV below the reactants apart, with the gas's nearest atom 3.3 Å from one of the surface's. The gas can also stay whole, as the adsorbed complex, and the barrier from that is unknown.", "values": [{"quantity": "barrier from the path's start to its end", "definition": "No saddle was found, in r²SCAN+rVV10. The other methods didn't test that.", "eV": {"r²SCAN+rVV10": 0.0}}, {"quantity": "adsorption energy", "definition": "The energy of the adsorbed complex less that of the reactants apart. It's negative where the gas binds, before it reacts. Only places near the reacting sites were searched.", "eV": {"r²SCAN+rVV10": -0.86, "HSE06-D3(BJ)": -1.01, "rev-vdW-DF2": -0.71, "RPBE": -0.09, "ωB97M-V": -0.85}, "agreement": "The slab's 4 methods with dispersion agree on the sign, and span 0.30 eV, or 35% of r²SCAN+rVV10's value. RPBE, without dispersion, has the same sign as r²SCAN+rVV10.", "zero_point_term_to_add_eV": {"r²SCAN+rVV10": 0.02}}, {"quantity": "reaction energy", "definition": "The energy of the path's end less that of the reactants apart. It's negative where the step releases energy. The product is the minimum in which this path ends, and may not be the lowest.", "eV": {"r²SCAN+rVV10": -1.16, "HSE06-D3(BJ)": -1.32, "rev-vdW-DF2": -1.0, "RPBE": -0.5, "ωB97M-V": -1.18}, "agreement": "The slab's 4 methods with dispersion agree on the sign, and span 0.32 eV, or 28% of r²SCAN+rVV10's value. RPBE, without dispersion, has the same sign as r²SCAN+rVV10.", "zero_point_term_to_add_eV": {"r²SCAN+rVV10": 0.03}}], "states": {"about": "All of these are r²SCAN+rVV10's, unless a key names another method. An atom's number is its place in the cell, and a bonded neighbour is any atom within about 1.3 times the sum of the covalent radii, which at a saddle can be a mere contact. Energies count from the surface before the step, with any arriving gas far away. A slab's gap and edges are those of the whole thin slab at its k-points, surface states and underside included, so they aren't the material's own. Those points omit Γ, so they can overstate even the slab's gap, and serve only to compare states. Where a molecule has no bound empty level, its LUMO is a state of its box. The dipole is the whole cell's, and is positive where its positive end is on top.", "in_order": [{"state": "the surface before the step", "is": "a minimum", "bonded_neighbours_Å": {"In2": "P3 2.56, In11 2.82, In10 2.82", "P3": "In15 2.56, In14 2.56, In2 2.56"}, "bader_charges_e": {"In2": 0.45, "P3": -0.83}, "gap_eV": {"r²SCAN+rVV10": 1.38, "HSE06-D3(BJ)": 1.7}, "band_edges_from_the_vacuum_eV": {"r²SCAN+rVV10": {"highest_filled": -4.67, "lowest_empty": -3.29}, "HSE06-D3(BJ)": {"highest_filled": -4.77, "lowest_empty": -3.07}}, "dipole_e_Å": 0.25}, {"state": "the arriving gas", "is": "a molecule of GaC₃H₉", "lengths_Å": {"Ga125–C126": 1.96}, "bonded_neighbours_Å": {"Ga125": "C130 1.96, C126 1.96, C134 1.96", "C126": "H128 1.09, H129 1.09, H127 1.09, Ga125 1.96"}, "bader_charges_e": {"Ga125": 1.31, "C126": -0.41}, "homo_lumo_gap_eV": {"r²SCAN+rVV10": 5.45, "HSE06-D3(BJ)": 6.18}}, {"state": "the adsorbed complex", "is": "a minimum off the path, the lowest that was found with the gas whole, which may lie at another site", "energy_eV": -0.86, "lengths_Å": {"Ga125–C126": 1.99, "Ga125–P3": 2.53, "H133–In19": 2.96}, "bonded_neighbours_Å": {"P3": "Ga125 2.53, In15 2.56, In14 2.56, In2 2.57", "In19": "P35 2.63, P23 2.66, In4 2.82, In20 2.86", "Ga125": "C134 1.98, C126 1.99, C130 1.99, P3 2.53", "C126": "H129 1.09, H127 1.09, H128 1.09, Ga125 1.99", "H133": "C130 1.10"}, "bader_charges_e": {"P3": -0.88, "In19": 0.45, "Ga125": 1.28, "C126": -0.39, "H133": -0.06, "sum over the atoms from the gas": -0.2}, "gap_eV": {"r²SCAN+rVV10": 1.37, "HSE06-D3(BJ)": 1.7}, "dipole_e_Å": -0.23}, {"state": "the path's start", "is": "no minimum, but the point from which DFT's free relaxation began, as the potential's search placed it", "energy_eV": -0.31, "lengths_Å": {"Ga125–P3": 3.87, "C126–In2": 3.67, "Ga125–C126": 1.97}}, {"state": "the path's end", "is": "a minimum", "energy_eV": -1.16, "lengths_Å": {"Ga125–P3": 2.29, "C126–In2": 2.18, "Ga125–C126": 4.21}, "bonded_neighbours_Å": {"In2": "C126 2.18, P3 2.75, In11 2.84, In10 2.85", "P3": "Ga125 2.29, In15 2.58, In14 2.58, In2 2.75", "Ga125": "C130 1.96, C134 1.96, P3 2.29", "C126": "H129 1.09, H128 1.09, H127 1.09, In2 2.18"}, "bader_charges_e": {"In2": 0.66, "P3": -0.97, "Ga125": 1.18, "C126": -0.35, "sum over the atoms from the gas": -0.03}, "gap_eV": {"r²SCAN+rVV10": 1.35, "HSE06-D3(BJ)": 1.69}, "dipole_e_Å": 0.41}]}, "structures": {"about": "Positions in Å of the reacting groups and the atoms that hold them, with the vacuum along +z. The slab is periodic in its plane, so two bonded atoms may be printed a cell apart. The minima and saddles are r²SCAN+rVV10's.", "the path's start": "In2 8.39 7.36 15.57; P3 8.41 9.92 15.90; In10 6.04 6.25 14.46; In11 10.74 6.28 14.45; In14 6.50 10.32 14.21; In15 10.31 10.29 14.21; Ga125 9.13 8.54 19.44; C126 8.47 6.70 19.17; H127 8.54 6.23 20.16; H128 7.42 6.64 18.89; H129 9.07 6.09 18.49; C130 8.01 9.79 20.45; H131 8.37 9.81 21.49; H132 8.09 10.81 20.07; H133 6.96 9.50 20.46; C134 11.02 8.92 19.05; H135 11.63 8.33 19.74; H136 11.29 8.63 18.04; H137 11.27 9.97 19.20", "the path's end": "In2 8.39 7.14 16.13; P3 8.39 9.83 15.55; In10 6.23 6.30 14.48; In11 10.56 6.34 14.47; In14 6.31 10.33 14.09; In15 10.46 10.31 14.09; Ga125 8.41 11.29 17.32; C126 8.39 7.19 18.30; H127 9.28 7.73 18.65; H128 7.50 7.71 18.65; H129 8.41 6.18 18.71; C130 6.71 11.86 18.09; H131 6.73 11.75 19.18; H132 6.55 12.92 17.87; H133 5.87 11.29 17.69; C134 10.16 11.92 17.95; H135 10.15 12.13 19.02; H136 10.94 11.19 17.73; H137 10.41 12.84 17.43"}, "run_times": ["relaxations with the learned potential PET-MAD and D3(BJ) (124 atoms): 37 s on 8 vCPUs (AMD EPYC).", "search for the step's paths with the learned potential PET-MAD and D3(BJ) (137 atoms): 3,152 s on 16 vCPUs (AMD EPYC).", "r²SCAN+rVV10 relaxation in our DFT code, with the learned potential PET-MAD choosing the steps, 4 runs (124 to 137 atoms): 104 to 382 s each on 16 vCPUs (AMD EPYC, Intel Xeon).", "r²SCAN+rVV10 single point in our DFT code, with a search for lower electronic states, 6 runs (124 to 137 atoms): 239 to 544 s each on 16 vCPUs (AMD EPYC, Intel Xeon).", "r²SCAN+rVV10 relaxation of a molecule in our DFT code, with the learned potential PET-MAD choosing the steps (13 atoms): 19 s on 8 vCPUs (AMD EPYC).", "r²SCAN+rVV10 single point of a molecule in our DFT code, with a search for lower electronic states (13 atoms): 30 s on 8 vCPUs (AMD EPYC).", "r²SCAN+rVV10 search for saddles and their ends in our DFT code, with the learned potential PET-MAD choosing the steps (137 atoms): 879 s on 16 vCPUs (Intel Xeon).", "rev-vdW-DF2 single point of a molecule in our DFT code, with a search for lower electronic states (13 atoms): 15 s on 8 vCPUs (AMD EPYC).", "RPBE single point of a molecule in our DFT code, with a search for lower electronic states (13 atoms): 14 s on 8 vCPUs (AMD EPYC).", "HSE06-D3(BJ) single point of a molecule in our DFT code, with a search for lower electronic states (13 atoms): 25 s on 8 vCPUs (AMD EPYC).", "ωB97M-V single point of a molecule in our DFT code, with a search for lower electronic states (13 atoms): 55 s on 8 vCPUs (AMD EPYC).", "rev-vdW-DF2 single point in our DFT code, with a search for lower electronic states (124 atoms): 137 s on 16 vCPUs (AMD EPYC).", "RPBE single point in our DFT code, with a search for lower electronic states (124 atoms): 253 s on 16 vCPUs (Intel Xeon).", "HSE06-D3(BJ) single point in our DFT code, with a search for lower electronic states (124 atoms): 2,282 s on 16 vCPUs (Intel Xeon).", "a run of our DFT code that needed more memory, 2 runs (124 to 137 atoms): 1,920 to 2,548 s each on 16 vCPUs (Intel Xeon).", "ωB97M-V single point in our DFT code, with a search for lower electronic states (124 atoms): 4,007 s on 32 vCPUs (AMD EPYC 9755).", "rev-vdW-DF2 single points on 2 structures in our DFT code, with a search for lower electronic states (137 atoms): 554 s on 16 vCPUs (Intel Xeon).", "RPBE single points on 2 structures in our DFT code, with a search for lower electronic states (137 atoms): 558 s on 16 vCPUs (Intel Xeon).", "HSE06-D3(BJ) single points on 2 structures in our DFT code, with a search for lower electronic states (137 atoms): 2,718 s on 16 vCPUs (AMD EPYC).", "ωB97M-V single points on 2 structures in our DFT code, with a search for lower electronic states (137 atoms): 6,544 s on 32 vCPUs (Intel Xeon).", "r²SCAN+rVV10 force constants by finite differences in our DFT code, 3 runs (124 to 137 atoms): 1,588 to 4,328 s each on 16 vCPUs (AMD EPYC, Intel Xeon).", "r²SCAN+rVV10 force constants by finite differences in our DFT code (13 atoms): 217 s on 8 vCPUs (AMD EPYC)."]}